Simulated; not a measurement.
{"formula": "CaZrZn2", "space_group": "P4/mmm", "property": "Bader charges", "method": {"name": "r²SCAN, with Bader's analysis of the density", "program": "our DFT code", "known_error": "In our tests on over 100 crystals, our DFT code's and VASP's mean charges of an element differed by 0.01 e in the median, and by about 0.3 e at most, in perchlorates, where our DFT code's match a calculation with all the electrons."}, "notes": ["A Bader charge is not an oxidation state: in a salt it's usually smaller, and in an alloy it also counts how the atoms share the space.", "Our own script averages the atoms' charges, and gives any maximum of the density on a bond between two like atoms of a non-metal or metalloid to those atoms.", "Electrons between the atoms, as in an electride, count as an atom's unless the density has a maximum there."], "structure": {"cell": {"a": 3.458, "c": 6.994}, "sites": [["Ca", "1a", 0, 0, 0], ["Zr", "1b", 0, 0, 0.5], ["Zn", "2h", 0.5, 0.5, 0.2879]], "relaxed_in": "r²SCAN", "starting_structure": "a calculated one from the Alexandria database"}, "values": {"mean_charges_e": {"Ca": 1.29, "Zr": 1.16, "Zn": -1.23}, "mean_basin_volumes_Å3": {"Ca": 14.9, "Zr": 17.4, "Zn": 25.6}}, "ground_state": {"method": "r²SCAN", "program": "our DFT code", "energy_above_hull_meV_per_atom": 50, "magnetic_order": "none"}, "run_times": {"this_property": ["Our DFT code, r²SCAN single point with Bader charges (4 atoms, 2,560 k-points): 17 s on 4 vCPUs (AMD EPYC)."]}}